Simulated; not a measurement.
{"formula": "La3Zn", "space_group": "Immm", "property": "plasma frequency and Fermi velocity", "method": {"name": "r²SCAN", "program": "The DFT code and BoltzTraP2 26.3.1", "known_error": "In our tests on 28 metals, its plasma frequencies missed the measured ones by 13% in the median and were mostly too high, most of all in the magnets Fe and FeSn, at 1.7 and 2.6 times the measured."}, "notes": ["BoltzTraP2 interpolated the bands from 711 irreducible k-points. The sums over the Fermi surface are at 300 K, without spin–orbit coupling. The plasma frequency is Drude's, unscreened. All electrons are taken to have one mean free path λ, which isn't calculated. Correlations that make electrons heavier are left out."], "caution": "The crystal's structure or ground state is in some doubt; see the notes after the results.", "values": {"plasma_frequency_eV": 3.63, "rms_fermi_velocity_1e5_m_per_s": 3.89, "resistivity_times_mean_free_path_1e-16_ohm_m2": 15.6, "lowest_plasma_frequency_eV": 3.57, "highest_plasma_frequency_eV": 3.68, "resistivity_times_mean_free_path_along_best_axis_1e-16_ohm_m2": 15.1, "resistivity_times_mean_free_path_along_worst_axis_1e-16_ohm_m2": 16.0}, "structure": {"cell": {"a": 3.902, "b": 5.469, "c": 12.042}, "sites": [["La", "2a", 0, 0, 0], ["La", "4j", 0.5, 0, 0.2927], ["Zn", "2c", 0.5, 0.5, 0]], "relaxed_in": "r²SCAN", "starting_structure": "a calculated one from the Alexandria database"}, "ground_state": {"method": "r²SCAN", "program": "dft", "energy_above_hull_meV_per_atom": 24, "magnetic_order": "none"}, "notes_on_the_results": {"notes": ["The plasma frequency is 3.68 eV along c, 3.64 along b and 3.57 along a, with a root mean square of 3.63. On their own k-mesh, these sums have 1.07 states per eV and atom at the Fermi level.", "The resistivity times λ is 15.1 × 10⁻¹⁶ Ω m² along b, 15.8 along c and 16.0 along a, with a harmonic mean of 15.6.", "The remaining notes are on the crystal's structure and ground state.", "Another structure of this formula, one from Alexandria in space group P4/mmm, lies 5 meV per atom below the crystal."]}, "run_times": {"this_property": ["r²SCAN single point with band energies, 4 runs (4 atoms, 360 k-points): from 13 s (bands at 103 k-points) to 29 s (bands at 320 k-points) on 4 vCPUs (AMD EPYC), summing to 87 s.", "r²SCAN single point with band energies (4 atoms, 360 k-points, bands at 711 k-points): 10 s on 16 vCPUs (AMD EPYC).", "BoltzTraP2, band interpolation and Boltzmann transport, 3 runs (4 atoms): from 3 s (4 bands, 103 irreducible k-points) to 5 s (5 bands, 711 irreducible k-points) on 4 vCPUs (Intel Xeon), summing to 12 s.", "Together these used 9.3 vCPU-minutes."]}}